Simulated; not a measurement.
{"formula": "Y2Ti4Co3N3", "space_group": "C2/c", "property": "plasma frequency and Fermi velocity", "method": {"name": "r²SCAN", "program": "The DFT code and BoltzTraP2 26.3.1", "known_error": "In our tests on 28 metals, its plasma frequencies missed the measured ones by 13% in the median and were mostly too high, most of all in the magnets Fe and FeSn, at 1.7 and 2.6 times the measured."}, "notes": ["BoltzTraP2 interpolated the bands from 3984 irreducible k-points. The sums over the Fermi surface are at 300 K, without spin–orbit coupling. The plasma frequency is Drude's, unscreened. All electrons are taken to have one mean free path λ, which isn't calculated. Correlations that make electrons heavier are left out.", "These are the figures of the magnetic order that is given, and can change much with that order.", "The remaining notes are on the crystal's structure and ground state.", "r²SCAN can give a metal moments that are too large, or that the real one lacks, and can choose the wrong order.", "r²SCAN puts the magnetic metals Cr, Fe and Co too low in energy beside many of their compounds, so this crystal's energy above the hull may be too high."], "values": {"plasma_frequency_eV": 1.6, "rms_fermi_velocity_1e5_m_per_s": 1.42, "resistivity_times_mean_free_path_1e-16_ohm_m2": 29.7, "lowest_plasma_frequency_eV": 1.35, "highest_plasma_frequency_eV": 1.82, "resistivity_times_mean_free_path_along_best_axis_1e-16_ohm_m2": 23.7, "resistivity_times_mean_free_path_along_worst_axis_1e-16_ohm_m2": 37.5}, "structure": {"cell": {"a": 9.209, "b": 5.348, "c": 13.293, "beta": 103.7}, "sites": [["Y", "8f", 0.04, 0.0823, 0.8778], ["Ti", "8f", 0.1126, 0.4104, 0.0871], ["Ti", "8f", 0.2237, 0.4189, 0.4127], ["Co", "4e", 0, 0.4201, 0.25], ["Co", "8f", 0.2489, 0.1652, 0.2502], ["N", "4c", 0.25, 0.25, 0], ["N", "8f", 0.0874, 0.2626, 0.4998]], "relaxed_in": "r²SCAN", "starting_structure": "a calculated one from the Open Quantum Materials Database"}, "ground_state": {"method": "r²SCAN", "program": "dft", "energy_above_hull_meV_per_atom": 138, "magnetic_order": "antiferromagnetic"}, "notes_on_the_results": {"notes": ["The plasma frequency is 1.82 eV along a, 1.61 along b and 1.35 normal to the ab plane, with a root mean square of 1.60. On their own k-mesh, these sums have 0.64 states per eV and atom at the Fermi level.", "The resistivity times λ is 23.7 × 10⁻¹⁶ Ω m² at 2° from a, 31.2 along b and 37.5 at 2° from the normal to the ab plane, with a harmonic mean of 29.7."]}, "run_times": {"this_property": ["r²SCAN single point with band energies, 23 runs (24 atoms, 300 k-points, spin-polarised): from 2.3 min (bands at 70 k-points) to 13 min (bands at 320 k-points) on 16 vCPUs (Intel Xeon), summing to 2.7 h.", "BoltzTraP2, band interpolation and Boltzmann transport, 4 runs (24 atoms): from 6 s (28 bands, 524 irreducible k-points) to 13 s (28 bands, 1,469 irreducible k-points) on 4 vCPUs (AMD EPYC), summing to 33 s.", "BoltzTraP2, band interpolation and Boltzmann transport (24 atoms, 28 bands, 3,984 irreducible k-points): 46 s on 32 vCPUs (Intel Xeon).", "Together these used 44 vCPU-hours."]}}